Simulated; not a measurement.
{"formula": "K2Mn3S4", "space_group": "P2/c", "property": "surface energy and band edges", "of": {"face": "(1 0 -1)", "terminations": ["S, with Mn at 0.18 Å beneath it as cut", "S, with KMn at 0.17 Å beneath it as cut"]}, "method": {"name": "r²SCAN on a slab", "program": "dft"}, "notes": ["The slab's two sides differ, so its energy and stress are their means, and any pair of numbers is in the order of the terminations.", "The slab is bare and stoichiometric. A learned potential (PET-OMat) chose its cut.", "The remaining notes are on the crystal's structure and ground state.", "r²SCAN can choose the wrong magnetic order, or give one to a crystal that really has none."], "caution": "Some of these results are doubtful; see the notes after them.", "structure": {"cell": {"a": 7.211, "b": 5.718, "c": 11.077, "beta": 112.48}, "sites": [["K", "2a", 0, 0, 0], ["K", "2e", 0, 0.4872, 0.25], ["Mn", "2f", 0.5, 0.7504, 0.25], ["Mn", "4g", 0.4994, 0.2499, 0.0134], ["S", "4g", 0.291, 0.0236, 0.8307], ["S", "4g", 0.2912, 0.4756, 0.5653]], "relaxed_in": "r²SCAN", "starting_structure": "a calculated one from the Materials Project", "slab": {"atoms": 54, "thickness_A": 20.8, "surface_cell": {"a": 5.72, "b": 10.66, "gamma": 90.0}}}, "values": {"mean_surface_energy_J_per_m2": null, "ionisation_energy_eV": null, "electron_affinity_eV": null}, "ground_state": {"method": "r²SCAN", "program": "dft", "energy_above_hull_meV_per_atom": 0, "magnetic_order": "antiferromagnetic"}, "notes_on_the_results": {"notes": ["As cut, the slab has an electric field inside, from a polar cut or from charge that passes between its sides, and it wasn't relaxed. Another termination of this face needn't have one. Such a field tilts a slab's levels, and makes its energy depend on its thickness. So its figures are unreliable, and none is given as a value.", "The cut breaks 13.1 K–S (3.31 to 3.57 Å) and 4.9 Mn–S (2.39 to 2.40 Å) bonds per nm², besides 1.6 Mn–Mn (2.92 Å) contacts, for the two new faces together.", "The remaining notes are on the crystal's structure and ground state.", "Without a U, the gap in r²SCAN of a compound with moments on an open d shell can be several times too narrow."], "on_the_method": {"known_error": "None applies, since it gives no value."}}, "run_times": {"this_property": ["The learned potential PET-OMat, first guess at the structure, which DFT may not use (18 atoms): 14 s on 4 vCPUs (Intel Xeon).", "The learned potential PET-OMat, screening and relaxations of candidate slabs, 4 runs: from 2.5 min (at most 96 atoms, 1 face) to 5.2 min (at most 96 atoms, 16 faces) on 16 vCPUs (AMD EPYC), summing to 14 min.", "r²SCAN single point, 19 runs (spin-polarised): from 24 s (36 atoms, 6 k-points, cell with vacuum) to 7.6 min (54 atoms, 60 k-points, cell with vacuum) on 16 vCPUs (AMD EPYC), summing to 42 min.", "r²SCAN single point, 2 runs (18 atoms, 32 k-points, spin-polarised): 31 to 33 s each on 4 vCPUs (AMD EPYC).", "r²SCAN relaxation in a fixed cell, 9 runs (spin-polarised, cell with vacuum): from 37 s (36 atoms, 6 k-points, 4 steps) to 7.2 min (54 atoms, 28 k-points, 7 steps) on 16 vCPUs (AMD EPYC), summing to 30 min.", "r²SCAN single point with band energies, 3 runs (spin-polarised, cell with vacuum): from 2.8 min (54 atoms, 8 k-points, bands at 22 k-points) to 7.3 min (108 atoms, 6 k-points, bands at 17 k-points) on 16 vCPUs (AMD EPYC), summing to 16 min.", "r²SCAN single point with band energies (18 atoms, 18 k-points, bands at 1 k-point, spin-polarised): 24 s on 4 vCPUs (AMD EPYC).", "HSE06 single point with band energies (18 atoms, 18 k-points, bands at 4 k-points, spin-polarised): 42 s on 16 vCPUs (AMD EPYC).", "HSE06 single point, 4 runs (spin-polarised, cell with vacuum): from 2.8 min (36 atoms, 6 k-points) to 6.4 min (36 atoms, 8 k-points) on 16 vCPUs (AMD EPYC), summing to 20 min.", "Together these used 33 vCPU-hours.", "These runs were for 5 cuts of its faces together."]}}